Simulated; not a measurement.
{"formula": "GaAlAs2", "space_group": "P-4m2", "property": "a dopant's or impurity's charge states, levels and formation energy", "of": {"defect": "Na on Ga's site"}, "series": ["Guests on Ga's site in GaAlAs2 (P-4m2)", "Na on Ga's site in different crystals"], "results": {"r²SCAN": {"method": {"name": "r²SCAN supercell at one k-point, searched from several starting structures in PBEsol, corrected for its size, and set against HSE06's band edges, with the energies of the states that are stable or nearly so from a larger supercell of 96 atoms at four k-points", "program": "VASP 6.6.1 for the supercells and the alignment of the band edges, and our DFT code for the host's permittivities, gap in HSE06 and competing phases, with our own scripts for the search, the relaxations and the size correction", "known_error": "As it's run here, against 16 measured levels of s and p elements on a site (12 in Si or Ge), this method was 0.09 eV off on average, or 7% of the gap (34% at worst), where guessing mid-gap is 31% off. That passed our mark. It gave no value for 2 more. The tests of the method as it's run here weren't blind: the calculation, and our rules for which values count, were refined after results on those cases had been seen, though nothing was fitted to them. Formation energies were checked only for 8 interstitial 3d metals in Si, and were 0.43 eV (16%) from measured ones on average, and mostly too low.", "formation_energies": "They are VASP's, all raised by 0.02 eV, which is our DFT code's difference from it on single points at a charge of −2, each with its own elements. That is because VASP's PAW files here are lighter."}, "values": {"host_band_gap_in_HSE06_eV": 1.85, "stable_charges": [0, -1, -2], "transition_levels": [{"charges": "0/-1", "above_valence_band_eV": 0.13, "below_conduction_band_eV": 1.71, "kind": "probably a shallow acceptor"}, {"charges": "-1/-2", "above_valence_band_eV": 0.58, "below_conduction_band_eV": 1.27}], "formation_energy_with_fermi_level_at_valence_band_top_eV": {"0": 3.15, "-1": 3.28, "-2": 3.86}, "formation_energy_with_fermi_level_in_mid_gap_eV": 2.01, "growth_for_these_energies": {"favours_the_defect": "most", "chemical_potentials_from_elements_at_0_K_eV": {"Na": -0.85, "Ga": -0.72}, "in_equilibrium_with": ["solid GaAs from the Materials Project", "solid NaAs from the Materials Project"]}, "unpaired_electrons": {"0": null, "-1": 1, "-2": 0}}, "bader_charges": {"method": "Bader's partition of r²SCAN's density in our DFT code, on VASP's structures and spins, in units of e. They are usually much smaller than formal charges.", "by_the_cell's_charge": {"0": {"guest": 0.79, "atom_that_it_replaces": 0.79, "nearest_neighbours": [{"element": "As", "count": 4, "mean_charge": -1.55, "in_the_perfect_crystal": -1.45}]}, "−1": {"guest": 0.78, "atom_that_it_replaces": 0.79, "nearest_neighbours": [{"element": "As", "count": 4, "mean_charge": -1.62, "in_the_perfect_crystal": -1.45}]}, "−2": {"guest": 0.78, "atom_that_it_replaces": 0.79, "nearest_neighbours": [{"element": "As", "count": 4, "mean_charge": -1.71, "in_the_perfect_crystal": -1.45}]}}}, "second_code": {"method": "Our DFT code repeated the stable states in r²SCAN as single points on VASP's structures and spins, with its own PAW files and its own energies of the elements. It then searched each for a lower electronic state, with the spin free and the atoms held. The structures, the band edges, any change in a larger supercell and any hydrogen-like estimate are taken from the first calculation, so those aren't checked.", "levels_above_valence_band": {"(0/−1)": {"VASP_eV": 0.13, "dft_eV": 0.13, "difference_as_percent_of_the_gap": -0.2}, "(−1/−2)": {"VASP_eV": 0.58, "dft_eV": 0.57, "difference_as_percent_of_the_gap": -0.2}}, "formation_energy_from_the_elements_in_mid_gap": {"VASP_eV": 1.87, "dft_eV": 1.89}, "search_by_charge": {"0": "It found no state more than 0.05 eV lower.", "−1": "It found no state more than 0.05 eV lower.", "−2": "It found no state more than 0.05 eV lower."}}}, "HSE06": {"method": {"name": "HSE06 supercell at one k-point, with the atoms relaxed from where r²SCAN left them after a search in PBEsol, and corrected for its size, with r²SCAN's changes of energy in a larger supercell of 96 atoms at four k-points", "program": "Our DFT code, after the semilocal runs in VASP 6.6.1, with our own scripts for the search, the relaxations and the size correction", "known_error": "As it's run here, against 18 measured levels of s and p elements on a site (13 in Si or Ge), this method was 0.08 eV off on average, or 9% of the gap (36% at worst), and mostly too high, where guessing mid-gap is 32% off. That passed our mark. The tests of the method as it's run here weren't blind: the calculation, and our rules for which values count, were refined after results on those cases had been seen, though nothing was fitted to them."}, "values": {"host_band_gap_eV": 1.85, "stable_charges": [0, -1, -2], "transition_levels": [{"charges": "0/-1", "above_valence_band_eV": 0.3, "below_conduction_band_eV": 1.54, "doubt": "Its hole may be widely spread, which in so small a cell makes it too deep"}, {"charges": "-1/-2", "above_valence_band_eV": 0.72, "below_conduction_band_eV": 1.12, "doubt": "Its hole may be widely spread, which in so small a cell makes it too deep"}]}}, "DD-RSH-CAM": {"method": {"name": "DD-RSH-CAM supercell at one k-point, with the atoms relaxed from where r²SCAN left them after a search in PBEsol, and corrected for its size, with r²SCAN's changes of energy in a larger supercell of 96 atoms at four k-points", "program": "Our DFT code, after the semilocal runs in VASP 6.6.1, with our own scripts for the search, the relaxations and the size correction", "known_error": "As it's run here, against 16 measured levels of s and p elements on a site (13 in Si or Ge), this method was 0.10 eV off on average, or 10% of the gap (42% at worst), and mostly too high, where guessing mid-gap is 31% off. That passed our mark. It gave no value for 2 more. The tests of the method as it's run here weren't blind: the calculation, and our rules for which values count, were refined after results on those cases had been seen, though nothing was fitted to them."}, "values": {"host_band_gap_eV": 2.01, "stable_charges": [0, -1, -2], "transition_levels": [{"charges": "0/-1", "above_valence_band_eV": 0.37, "below_conduction_band_eV": 1.64, "doubt": "Its hole may be widely spread, which in so small a cell makes it too deep"}, {"charges": "-1/-2", "above_valence_band_eV": 0.81, "below_conduction_band_eV": 1.21, "doubt": "Its hole may be widely spread, which in so small a cell makes it too deep"}]}}}, "formation_energy_from_the_elements_in_mid_gap": {"about": "The guest comes from its element at 0 K, and any atom that it replaces returns to its own, so no compound limits their chemical potentials. The Fermi level is in the middle of HSE06's gap, and each method has its own lowest charge there. The elements have r²SCAN's structures and magnetic orders in each method, but for weak moments and moves worth under 0.05 eV, and any change that r²SCAN found in a larger supercell is added in each. Unless it's noted otherwise, the r²SCAN and rev-vdW-DF2 values are VASP's, shifted by our DFT code's difference from it on single points in r²SCAN. The HSE06 value comes from the same code and supercells as its levels, with no dispersion forces. The rev-vdW-DF2 value comes from single points in VASP on r²SCAN's structures and spins, at each charge within 0.5 eV of the lowest in r²SCAN. HSE06's and rev-vdW-DF2's formation energies haven't been checked against measurements.", "r²SCAN": {"program": "VASP, shifted towards our DFT code", "charge": -2, "energy_eV": 1.89}, "HSE06": {"program": "our DFT code", "charge": -2, "energy_eV": 2.19, "by_charge_with_fermi_level_at_valence_band_top_eV": {"0": 3.01, "−1": 3.31, "−2": 4.03}}, "rev-vdW-DF2": {"program": "VASP, shifted towards our DFT code", "charge": -2, "energy_eV": 1.93}, "agreement": {"on_the_sign": "they agree", "spread_eV": 0.3, "spread_as_percent_of_the_mean_size": 15}}, "explaining_quantities": {"about": "These are for the first supercell, and the charges that came out stable, except those whose energy is only an estimate. Each functional relaxes from the last one's structure, and stops once it's predicted to gain under 8 meV more (16 in r²SCAN, after its first step), so distances may be a few hundredths of an Å off its own minimum, or still the last one's. One k-point can split bonds that should be equal, by as much as 6% for a soft centre in a narrow gap, and so a splitting of that size doesn't show a real distortion. A guest's move off its site may be false too. Orbitals are Kohn–Sham ones at the supercell's one k-point, which misses the band edges, and count from that functional's own valence-band top with no correction for the cell's charge, so they aren't transition levels. The nearest atoms needn't all be bonded.", "host_band_edges_on_r²SCAN's_structure_with_the_mean_potentials_aligned": {"r²SCAN": {"valence_band_top_eV": 0.0, "conduction_band_bottom_eV": 1.45}, "HSE06": {"valence_band_top_eV": -0.2, "conduction_band_bottom_eV": 1.65}}, "host_static_permittivity_in_r²SCAN_principal_values": [11.8, 11.8, 11.8], "r²SCAN": {"moments_and_shares": "within VASP's atomic spheres", "nearest_atoms_of_the_replaced_atom_Å": {"As": [2.46, 2.46, 2.46, 2.46]}, "by_charge": {"0": {"is_settled": false, "nearest_atoms_Å": {"As": [2.68, 2.68, 2.7, 2.7]}, "guest_off_its_site_Å": 0.31, "largest_move_of_a_host_atom_Å": 0.46, "the_cell's_moment_μB": 0, "highest_filled_orbital": {"eV": 0.01, "percent_on_the_guest": 1}, "lowest_empty_orbital": {"eV": 0.21, "percent_on_the_guest": 1}}, "-1": {"nearest_atoms_Å": {"As": [2.66, 2.67, 2.67, 2.68]}, "guest_off_its_site_Å": 0.2, "largest_move_of_a_host_atom_Å": 0.39, "the_cell's_moment_μB": 1, "moment_on_the_guest_μB": 0.01, "highest_filled_orbital": {"eV": 0.09, "percent_on_the_guest": 1}, "lowest_empty_orbital": {"eV": 0.4, "percent_on_the_guest": 1}}, "-2": {"no_atom_moved_in_this_functional": true, "nearest_atoms_Å": {"As": [2.62, 2.63, 2.63, 2.63]}, "guest_off_its_site_Å": 0.04, "largest_move_of_a_host_atom_Å": 0.19, "the_cell's_moment_μB": 0, "highest_filled_orbital": {"eV": 0.28, "percent_on_the_guest": 1}, "lowest_empty_orbital": {"eV": 2.22, "percent_on_the_guest": 0}}}}, "HSE06": {"moments_and_shares": "Hirshfeld's and Voronoi's, in our DFT code", "nearest_atoms_of_the_replaced_atom_Å": {"As": [2.46, 2.46, 2.46, 2.46]}, "by_charge": {"0": {"nearest_atoms_Å": {"As": [2.69, 2.69, 2.74, 2.74]}, "guest_off_its_site_Å": 0.32, "largest_move_of_a_host_atom_Å": 0.48, "the_cell's_moment_μB": 0, "highest_filled_orbital": {"eV": -0.11, "percent_on_the_guest": 4}, "lowest_empty_orbital": {"eV": 0.6, "percent_on_the_guest": 6}}, "-1": {"nearest_atoms_Å": {"As": [2.66, 2.66, 2.67, 2.7]}, "guest_off_its_site_Å": 0.2, "largest_move_of_a_host_atom_Å": 0.42, "the_cell's_moment_μB": 1, "moment_on_the_guest_μB": 0.04, "highest_filled_orbital": {"eV": 0.04, "percent_on_the_guest": 5}, "lowest_empty_orbital": {"eV": 0.71, "percent_on_the_guest": 6}}, "-2": {"nearest_atoms_Å": {"As": [2.63, 2.64, 2.64, 2.64]}, "guest_off_its_site_Å": 0.03, "largest_move_of_a_host_atom_Å": 0.2, "the_cell's_moment_μB": 0, "highest_filled_orbital": {"eV": 0.24, "percent_on_the_guest": 4}, "lowest_empty_orbital": {"eV": 2.58, "percent_on_the_guest": 1}}}}, "DD-RSH-CAM": {"moments_and_shares": "Hirshfeld's and Voronoi's, in our DFT code", "nearest_atoms_of_the_replaced_atom_Å": {"As": [2.46, 2.46, 2.47, 2.47]}, "by_charge": {"0": {"nearest_atoms_Å": {"As": [2.68, 2.68, 2.72, 2.73]}, "guest_off_its_site_Å": 0.32, "largest_move_of_a_host_atom_Å": 0.47, "the_cell's_moment_μB": 0, "highest_filled_orbital": {"eV": -0.09, "percent_on_the_guest": 5}, "lowest_empty_orbital": {"eV": 0.71, "percent_on_the_guest": 6}}, "-1": {"nearest_atoms_Å": {"As": [2.65, 2.65, 2.66, 2.68]}, "guest_off_its_site_Å": 0.2, "largest_move_of_a_host_atom_Å": 0.41, "the_cell's_moment_μB": 1, "moment_on_the_guest_μB": 0.04, "highest_filled_orbital": {"eV": 0.05, "percent_on_the_guest": 6}, "lowest_empty_orbital": {"eV": 0.84, "percent_on_the_guest": 6}}, "-2": {"no_atom_moved_in_this_functional": true, "nearest_atoms_Å": {"As": [2.62, 2.63, 2.63, 2.63]}, "guest_off_its_site_Å": 0.04, "largest_move_of_a_host_atom_Å": 0.19, "the_cell's_moment_μB": 0, "highest_filled_orbital": {"eV": 0.26, "percent_on_the_guest": 4}, "lowest_empty_orbital": {"eV": 2.65, "percent_on_the_guest": 1}}}}}, "structure": {"host": {"relaxed_in": "r²SCAN", "relaxed_by": "our DFT code", "cell": {"a": 4.014, "c": 5.669}, "sites": [["Ga", "1a", 0, 0, 0], ["Al", "1c", 0.5, 0.5, 0.5], ["As", "2g", 0, 0.5, 0.2507]], "starting_structure": "an ordered model of a disordered alloy, made by putting other elements into a structure from the Materials Project or the Crystallography Open Database and relaxing it with the learned potential PET-OMat"}, "defect_in_r²SCAN": {"supercell_vectors_Å": [[-4.014, -8.028, -5.669], [4.014, -8.028, 5.669], [-8.028, 4.014, 5.669]], "the_16_nearest_atoms_from_the_guest_by_charge_Å": {"0, not settled": [["As", -2.04, -0.06, -1.74], ["As", 2.03, -0.04, -1.75], ["As", -0.01, -2.33, 1.36], ["As", -0.01, 2.31, 1.4], ["Al", -2.09, 2.0, 2.58], ["Al", 2.05, 2.02, 2.59], ["Al", 2.04, -2.11, 2.58], ["Al", -2.06, -2.09, 2.58], ["Ga", 0.0, 3.96, -0.35], ["Ga", 3.97, -0.04, -0.33], ["Ga", -4.02, -0.05, -0.39], ["Ga", 0.02, -4.05, -0.32], ["Al", -2.05, 1.89, -3.15], ["Al", 2.03, 1.91, -3.15], ["Al", 2.02, -2.01, -3.14], ["Al", -2.04, -2.02, -3.15]], "-1": [["As", -2.09, -0.1, -1.66], ["As", 2.08, -0.08, -1.67], ["As", -0.01, -2.26, 1.43], ["As", 0.0, 2.22, 1.5], ["Al", -2.07, 1.96, 2.71], ["Ga", -0.02, 3.93, -0.2], ["Al", 2.04, 1.98, 2.73], ["Al", 2.0, -2.14, 2.7], ["Ga", 3.98, -0.07, -0.2], ["Al", -2.04, -2.13, 2.7], ["Ga", -4.03, -0.1, -0.26], ["Ga", 0.01, -4.07, -0.15], ["Al", 2.03, 1.88, -3.03], ["Al", -2.06, 1.87, -3.02], ["Al", 2.03, -2.06, -3.02], ["Al", -2.05, -2.06, -3.02]], "-2": [["As", -0.01, 2.11, 1.55], ["As", -0.03, -2.12, 1.55], ["As", -2.13, -0.03, -1.54], ["As", 2.12, 0.0, -1.56], ["Ga", -0.06, 3.96, 0.04], ["Ga", 3.98, 0.02, -0.02], ["Ga", -0.01, -3.98, 0.05], ["Ga", -4.03, -0.03, -0.09], ["Al", 2.02, 1.98, -2.87], ["Al", 1.95, -2.07, 2.86], ["Al", 2.04, -2.0, -2.87], ["Al", -2.1, 1.96, -2.86], ["Al", -2.02, 2.06, 2.85], ["Al", 1.96, 2.09, 2.87], ["Al", -2.02, -2.06, 2.86], ["Al", -2.11, -2.01, -2.87]]}}}, "notes": {"on all the methods": ["Charges from +2 to −2 were calculated, in a supercell of 48 atoms whose images lie 10.6 Å apart. There, at one mean-value k-point, away from Γ, VASP relaxed 30 defect structures with PBEsol, and then, with r²SCAN, the best at each charge that the defect held. A relaxation stops, often at its first step in the second functional, once it is predicted to gain under 4 meV more in the first or 8 meV in the second (16 after its first step), and that gain is counted. One that runs out of steps may have up to 50 meV left. The size correction (after Kumagai and Oba) uses a static permittivity of 11.8. Of the structures in PBEsol, 12 began from random distortions, at charges of 0, −1 and −2. Where PBEsol left other forms near the best there, the lowest few were relaxed in r²SCAN too. That stage found no clearly lower state that is counted. Since the first supercell's size can decide between close structures, two more of them, at charges of 0 and −1, were relaxed in r²SCAN in a larger one too. No clearly lower state came of that.", "This Na has no valence electron left to give once the defect's charge is −2, so at 0 the further holes are on the host's atoms.", "Only the nearest neighbours are listed, so longer bonds may be left out.", "Every value leaves out spin–orbit coupling, which in r²SCAN narrows the host's gap by 0.10 eV (7%).", "The host was relaxed with its symmetry kept. On a coarser k-mesh that both codes took, VASP's gap with the supercell's PAW files differs from our DFT code's in HSE06 by −0.003 eV (−0.2%), and in DD-RSH-CAM by −0.003 eV (−0.2%).", "DD-RSH-CAM's share of exact exchange comes from the electronic permittivity in r²SCAN, and wasn't made self-consistent. Fitted to the screening in the random-phase approximation on r²SCAN's bands, its inverse range is 1.20 Å⁻¹.", "The search can still miss a lower structure. In 91 settled defects of a random sample, twelve further random starting structures at each charge that they held lowered the least energy at some Fermi level by over 0.1 eV in 11, in r²SCAN's first supercell. The median of those falls was 0.4 eV (17% of the gap), and the largest 1.9 eV. Counting unstable charges too, 27 of 424 states fell by over 0.1 eV. This record's values include no such further random structures.", "To scale any error here, 0.1 eV is 5.4% of this crystal's gap in HSE06. The tests and other runs of ours that the methods' notes cite mostly used earlier builds of the programs."], "on r²SCAN": ["Aligned by the mean electrostatic potential, HSE06's valence-band top lies 0.20 eV below r²SCAN's, and its conduction-band bottom 0.19 eV above r²SCAN's, whose gap is 1.45 eV with the supercell's settings. Unless it is said below, a deep level stays put while those edges move, so its depth changes by that edge's shift.", "With r²SCAN, VASP also relaxed the states that are stable or nearly so in a larger supercell, of 96 atoms whose images lie 13.9 Å apart, and corrected them likewise. That changed their energies by +0.19 eV at 0, +0.10 eV at −1 and −0.01 eV at −2. In that cell they and the perfect crystal were last relaxed with four k-points in place of one, which by itself changed their energies by up to 0.02 eV, except that a state with a trapped or a widely spread carrier kept one, and takes that change from a state without it. The results include those changes, while the structures and the relaxation that follows a capture are the first cell's. Any other charge takes the change of the nearest one that was repeated. Counting from the valence-band top, the first cell alone gave (0/−1) at 0.23 eV; (−1/−2) at 0.69 eV. A still larger cell might move (−1/−2) by up to as much again, either way.", "At a charge of 0 and −1 the hole has a wide orbital made of the band's own states, so that hole's energy is counted from the valence-band top, and moves with it from r²SCAN to HSE06.", "At a charge of −2, it has 4 As at 2.63 Å, where Ga had 4 As at 2.46 Å. At a charge of −1, with one unpaired electron and 48% of the atoms' spin on two As, it has 4 As at 2.67 Å, where Ga had 4 As at 2.46 Å. At a charge of 0, it has 4 As at 2.69 Å, where Ga had 4 As at 2.46 Å, and lies 0.3 Å off the site.", "These energies put the crystal 4 meV per atom above its competing phases of other formulas, which is within the functional's error, so it is taken as level with them, which narrows the chemical potentials' range or fixes them.", "The following capture's numbers are only for information, and aren't settled, since a carrier has a wide orbital, which so small a cell confines. At a charge of −1 the defect can capture an electron from the conduction-band bottom, which frees 1.27 eV. The atoms then move, by 2.7 amu^½ Å in mass-weighted distance, and give 0.16 eV to phonons, so the emission peaks at 1.11 eV. Of that relaxation, 0.04 eV is the correction for the cell's size, mostly for the ions' polarisation beyond it. The motion and its forces are only those within the cell. By the forces that set off that motion, the phonons' mean energy is 27 meV, and so the Huang–Rhys factor is 5.8. That makes the band 0.15 eV wide at half its height in the cold, and 0.22 eV at 300 K. The two states' parabolas cross 1.9 eV up, which is the classical barrier to capture without light. Any error in HSE06's gap passes into these energies.", "The spin isn't settled, since in the first supercell, with two unpaired electrons the charge of 0 lies only about 0.02 eV higher than with none.", "The level (0/−1) is probably shallow, since nearly all of its depth is the correction for the cell's size.", "The chemical potentials rest on energies at 0 K in r²SCAN, by our DFT code, of the elements, the host and any competing phases, each relaxed within its symmetry and searched for lower magnetic states in small cells. Those phases were picked from lists of known and predicted crystals by earlier calculations and learned potentials' estimates, so one may have been missed. Unmeasured cells that seem to be only the host with a little of the guest weren't counted.", "The formation energy depends only on the difference between the two chemical potentials, and other pairs may give the same."], "on HSE06": ["Our DFT code then relaxed the perfect cell and four of the defect's structures in HSE06, on the same lattice. The perfect cell's atoms hardly moved. The valence-band top and the gap of 1.85 eV are HSE06's by our DFT code for the crystal's own cell, whose atoms were relaxed likewise, but on a k-mesh and with its symmetry kept. That hardly changed the gap.", "A carrier is widely spread in the hybrid. In so small a cell such a hole's exchange with itself and the size correction tend to make its level too deep, and it may really be shallow.", "At each structure's end our DFT code searched for a lower electronic state, with the net spin free. The atoms were held in that search, so it can miss a state that is lower only once they have moved. At a charge of 0 the state that counts is that search's, with opposed moments and no net spin, and lies 0.11 eV below the state with no net spin from which the search began, which is part of its gain on relaxing.", "With r²SCAN, VASP also relaxed the states that are stable or nearly so in a larger supercell, of 96 atoms whose images lie 13.9 Å apart, and corrected them likewise. That changed their energies by +0.19 eV at 0, +0.10 eV at −1 and −0.01 eV at −2. In that cell they and the perfect crystal were last relaxed with four k-points in place of one, which by itself changed their energies by up to 0.02 eV, except that a state with a trapped or a widely spread carrier kept one, and takes that change from a state without it. HSE06 wasn't run in that cell, and its energies at those charges are given the same changes. A still larger cell might move a level by up to as much again, either way. Any other charge takes the change of the nearest one that was repeated.", "As the Fermi level rises through the gap, the defect's charge goes from 0 to −1, then −2. (0/−1) lies 0.30 eV above the valence-band top and 1.54 eV below the conduction-band bottom. (−1/−2) lies 0.72 eV above the valence-band top and 1.12 eV below the conduction-band bottom. No positive state was found to be stable in the gap.", "Counting from the valence-band top, the study from r²SCAN's energies, in the same gap, has (0/−1) at 0.13 eV; (−1/−2) at 0.58 eV.", "At a charge of −2, it has 4 As at 2.64 Å, where Ga had 4 As at 2.46 Å. At a charge of −1, with one unpaired electron and 39% of the atoms' spin on one As, it has 4 As at 2.66 to 2.70 Å, where Ga had 4 As at 2.46 Å. At a charge of 0, it has 4 As at 2.69 to 2.74 Å, where Ga had 4 As at 2.46 Å, and lies 0.3 Å off the site.", "The defect's own relaxation in HSE06 gained 0.12 eV at 0, 0.01 eV at −1 and 0.00 eV at −2. At a charge of 0 a carrier has a wide orbital, which in so small a cell gains up to 0.12 eV too much by exchange with itself, so it may be bound that much less.", "The following capture's numbers are only for information, and aren't settled, since a carrier has a wide orbital, which so small a cell confines. At a charge of −1 the defect can capture an electron from the conduction-band bottom, which frees 1.12 eV. The atoms then move, by 2.8 amu^½ Å in mass-weighted distance, and give 0.19 eV to phonons, so the emission peaks at 0.93 eV. Of that relaxation, 0.04 eV is the correction for the cell's size, mostly for the ions' polarisation beyond it. The motion and its forces are only those within the cell. By the forces that set off that motion, the phonons' mean energy is 28 meV, and so the Huang–Rhys factor is 6.9. That makes the band 0.17 eV wide at half its height in the cold, and 0.25 eV at 300 K. The two states' parabolas cross 1.1 eV up, which is the classical barrier to capture without light. Any error in HSE06's gap passes into these energies.", "The search can miss holes that are trapped on separate anions, and the hybrid was given a further start for them only where its notes say so, on one choice of atoms. So a state with several holes may lie lower than any here, by some tenths of an eV or more, which would move or add levels on the valence band's side."], "on DD-RSH-CAM": ["Our DFT code then relaxed the perfect cell and four of the defect's structures in DD-RSH-CAM, on the same lattice. The perfect cell's atoms moved by up to 0.01 Å, which gained 0.01 eV, and the defect's structures were given the same moves beforehand. The valence-band top and the gap of 2.01 eV are DD-RSH-CAM's by our DFT code for the crystal's own cell, whose atoms were relaxed likewise, but on a k-mesh and with its symmetry kept. That narrowed the gap by 0.01 eV. DD-RSH-CAM's share of exact exchange falls from 100% at short range to 10% at long range, which is the inverse of the crystal's electronic permittivity, and is half way between at 0.4 Å.", "A carrier is widely spread in the hybrid. In so small a cell such a hole's exchange with itself and the size correction tend to make its level too deep, and it may really be shallow.", "At each structure's end our DFT code searched for a lower electronic state, with the net spin free. The atoms were held in that search, so it can miss a state that is lower only once they have moved. At a charge of 0 the state that counts is that search's, with opposed moments and no net spin, and lies 0.09 eV below the state with no net spin from which the search began, which is part of its gain on relaxing.", "With r²SCAN, VASP also relaxed the states that are stable or nearly so in a larger supercell, of 96 atoms whose images lie 13.9 Å apart, and corrected them likewise. That changed their energies by +0.19 eV at 0, +0.10 eV at −1 and −0.01 eV at −2. In that cell they and the perfect crystal were last relaxed with four k-points in place of one, which by itself changed their energies by up to 0.02 eV, except that a state with a trapped or a widely spread carrier kept one, and takes that change from a state without it. DD-RSH-CAM wasn't run in that cell, and its energies at those charges are given the same changes. A still larger cell might move a level by up to as much again, either way. Any other charge takes the change of the nearest one that was repeated.", "As the Fermi level rises through the gap, the defect's charge goes from 0 to −1, then −2. (0/−1) lies 0.37 eV above the valence-band top and 1.64 eV below the conduction-band bottom. (−1/−2) lies 0.81 eV above the valence-band top and 1.21 eV below the conduction-band bottom. No positive state was found to be stable in the gap.", "Counting from the valence-band top, the study from r²SCAN's energies, in HSE06's gap of 1.8 eV, has (0/−1) at 0.13 eV; (−1/−2) at 0.58 eV. That puts (0/−1) 1.71 eV and (−1/−2) 1.27 eV below HSE06's conduction-band bottom.", "At a charge of −2, it has 4 As at 2.63 Å, where Ga had 4 As at 2.46 Å. At a charge of −1, with one unpaired electron and 37% of the atoms' spin on one As, it has 4 As at 2.65 to 2.68 Å, where Ga had 4 As at 2.46 Å. At a charge of 0, it has 4 As at 2.68 to 2.73 Å, where Ga had 4 As at 2.46 Å, and lies 0.3 Å off the site.", "The defect's own relaxation in DD-RSH-CAM gained 0.10 eV at 0, 0.01 eV at −1 and 0.00 eV at −2. At a charge of 0 and −1 a carrier has a wide orbital, which in so small a cell gains up to 0.19 eV too much by exchange with itself, so it may be bound that much less.", "The following capture's numbers are only for information, and aren't settled, since a carrier has a wide orbital, which so small a cell confines. At a charge of −1 the defect can capture an electron from the conduction-band bottom, which frees 1.21 eV. The atoms then move, by 2.9 amu^½ Å in mass-weighted distance, and give 0.18 eV to phonons, so the emission peaks at 1.02 eV. Of that relaxation, 0.04 eV is the correction for the cell's size, mostly for the ions' polarisation beyond it. The motion and its forces are only those within the cell. By the forces that set off that motion, the phonons' mean energy is 28 meV, and so the Huang–Rhys factor is 6.7. That makes the band 0.17 eV wide at half its height in the cold, and 0.24 eV at 300 K. The two states' parabolas cross 1.4 eV up, which is the classical barrier to capture without light. Any error in DD-RSH-CAM's gap passes into these energies.", "The search can miss holes that are trapped on separate anions, and the hybrid was given a further start for them only where its notes say so, on one choice of atoms. So a state with several holes may lie lower than any here, by some tenths of an eV or more, which would move or add levels on the valence band's side."]}, "run_times": ["HSE06 single point, with a search for lower states, in our DFT code, 2 runs (48 atoms): 52 to 129 s each on 8 vCPUs (AMD EPYC, Intel Xeon).", "HSE06 relaxation, with a search for lower states, in our DFT code, 5 runs (48 atoms): 156 to 351 s each on 8 vCPUs (AMD EPYC, Intel Xeon).", "HSE06 band edges of the host in our DFT code (4 atoms): 5 s on 16 vCPUs (AMD EPYC).", "HSE06 relaxation of the host's own cell in our DFT code (4 atoms): 9 s on 8 vCPUs (AMD EPYC).", "HSE06 band edges of the host in our DFT code (4 atoms): 15 s on 8 vCPUs (Intel Xeon).", "DD-RSH-CAM single point, with a search for lower states, in our DFT code, 2 runs (48 atoms): 197 to 525 s each on 8 vCPUs (Intel Xeon).", "DD-RSH-CAM relaxation, with a search for lower states, in our DFT code, 5 runs (48 atoms): 195 to 1,128 s each on 8 vCPUs (AMD EPYC, Intel Xeon).", "DD-RSH-CAM band edges of the host in our DFT code (4 atoms): 6 s on 16 vCPUs (AMD EPYC).", "DD-RSH-CAM relaxation of the host's own cell in our DFT code (4 atoms): 11 s on 8 vCPUs (AMD EPYC).", "DD-RSH-CAM band edges of the host in our DFT code (4 atoms): 22 s on 8 vCPUs (Intel Xeon).", "HSE06 single point of a reference in our DFT code, 2 runs (1 to 4 atoms): 14 to 23 s each on 8 vCPUs (AMD EPYC).", "r²SCAN single point, with a search for lower states, in our DFT code, 4 runs (48 atoms): 24 to 143 s each on 8 vCPUs (AMD EPYC, Intel Xeon).", "r²SCAN single point of a reference in our DFT code, 2 runs (1 to 4 atoms): 4 to 5 s each on 8 vCPUs (AMD EPYC, Intel Xeon)."]}